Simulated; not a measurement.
{"what": "Decomposition of HCl in the gas", "formula": "HCl", "about": "The first step by which one uncharged molecule falls into two, in the gas, which competes with atomic layer deposition. Routes of several steps, chains of radicals, reactions between molecules and those on surfaces weren't searched, and any of them can be far faster. The molecule is a precursor, a co-reactant or a possible by-product of a cycle that deposits a conductor, and may never have been made. Formulas show which atoms are joined, and no multiple bonds.", "method": {"program": "The DFT code, in Gaussian basis sets, with all electrons and scalar relativity (X2C), but for the values that are marked as in plane waves.", "search": "The learned potential OrbMol-v2 searched each species' shapes, conformers and spins. It also ranked the breaking of every bond outside a ring, and the usual eliminations, in which an atom or group moves through a ring of up to six to another that then leaves. It sought the saddles of up to six with low products. DFT followed the loss of each ligand from a metal, and what the potential found likeliest of the rest. Retro-ene steps, those that break two bonds of a ring, and most within one alkyl group weren't searched.", "structures": "The lowest few forms of each low spin, and the saddles, were relaxed in PBE0-D3(BJ), which also gave the harmonic vibrations. That used x2c-TZVPPall on C and H, and the energies' basis on other atoms.", "energies": "Single points on those structures, each with a search for lower electronic states, in x2c-TZVPPall (quadruple zeta from K on) with added diffuse functions, and with no counterpoise correction. Open shells are unrestricted, and so is a singlet where that lowers it. Each species has the spin that is lowest in ωB97M-V, which is the main method, and a saddle has the molecule's. ωB97M(2) is a double hybrid, which can fail badly for a partly filled d shell.", "CCSD(T)": "On restricted Hartree–Fock orbitals, in x2c-TZVPPall, plus MP2's change on going to x2c-QZVPPall with added diffuse functions. Hf to Hg instead have cc-pwCVTZ-PP and cc-pwCVQZ-PP, with core potentials. The valence is correlated, with any shells just under it. It isn't extrapolated to a complete basis.", "plane_waves": "Four functionals that are used on metals' surfaces are shown for comparison, and enter no rate. They are PAW single points on the same structures and spins, with 10 Å or more between periodic images, and cutoffs centred on 510 or 570 eV. RPBE has no dispersion, and optB88-vdW is close kin to rev-vdW-DF2, so their agreement shows little.", "thermal_terms": "An ideal gas of rigid rotors with unscaled harmonic vibrations, in one conformer. The entropy of modes under about 100 cm⁻¹ is damped by Grimme's formula. All the methods share these terms, and the spin–orbit shift.", "charges_and_bond_orders": "Intrinsic charges come from the DFT code's own form of intrinsic atomic orbitals, and bond orders are Wiberg–Mayer indices in similar orbitals.", "rates": "A channel with a saddle has transition-state theory's rate, with no tunnelling. One without is a rough ceiling, as no path was calculated: the equilibrium constant, times the rate at which its products would rejoin at every collision of hard spheres 5 Å across. That ceiling and kT/h cap every channel. A barrier to rejoining, a change of spin or the need to line up can make the real rate lower by powers of ten. Each is then slowed to 100 Pa of N2 by Lindemann and Hinshelwood's formula, with strong collisions and harmonic states. They're forward rates alone, and an error of 10 kJ/mol changes one 8-fold at 300 °C. The shared entropies' error can be tenfold too, and isn't in the spread."}, "check_against_measurements": "On 36 measured main-group bond enthalpies (nearly all to H, halogens or alkyls, and none of them to Ga or In), ωB97M-V is off by a mean of 10 kJ/mol (3.1%), and passes the marks that were set beforehand. Those had too few cases like this molecule's fastest channel to check it. Against 5 measured rates of silanes' and aluminium alkyls' eliminations at high pressure, the rates were off by a mean factor of 18.1 in ωB97M-V, 19.8 in PBE0-D3(BJ) and 86.0 in r²SCAN-D4. As free-energy barriers, in ωB97M-V, 8 differences between them of over 0.2 eV (0.68 on average) were 29% off, and 100% had the right sign. So ωB97M-V missed our pass mark (tenfold, with differences under 50% off and 85% right in sign). No transition metal's rate was checked, nor the slowing at low pressure.", "searched": {"starts_of_the_molecule": 8, "channels_ranked_by_the_learned_potential": 1, "saddles_sought": 0, "saddles_that_it_found": 0}, "channels": [{"reaction": "HCl → Cl + H", "how": "a covalent bond breaks", "products_less_the_molecule": {"enthalpy_at_298_K_kJ_per_mol": {"ωB97M-V": 431.5, "PBE0-D3(BJ)": 422.6, "r²SCAN-D4": 427.4, "ωB97M(2)": 428.9, "CCSD(T)": 426.8}, "agreement": "They agree on its sign, and span 9 kJ/mol, or 2% of ωB97M-V's.", "the_same_in_plane_waves": {"rev-vdW-DF2": 436.2, "r²SCAN+rVV10": 426.5, "optB88-vdW": 428.4, "RPBE": 415.2}, "spin–orbit_shift_within_those_kJ_per_mol (only degenerate radicals' and atoms' first-order lowering)": -3.7, "PBE0-D3(BJ)_entropy_at_298_K_and_1_bar_J_per_mol_K": 93}, "ceiling_on_the_forward_rate_at_300_°C": {"log10_per_s_in_100_Pa_of_N2": {"ωB97M-V": -32.0, "PBE0-D3(BJ)": -31.2, "r²SCAN-D4": -31.7, "ωB97M(2)": -31.8, "CCSD(T)": -31.6}, "in_ωB97M-V": {"at_high_pressure": {"log10_per_s": -23.8, "Arrhenius_energy_kJ_per_mol": 433, "log10_of_the_prefactor_per_s": 15.7}, "log10_of_the_share_of_10_Pa_of_this_reactant_that_this_step_alone_would_split_at_equilibrium": -15.2}}}], "these_channels_together": {"conditions": "10 Pa of the vapour in 100 Pa of N2. In ωB97M-V at 300 °C the fastest is HCl → Cl + H, which has only a ceiling. It's for single molecules, with no oligomer counted.", "fastest_of_them_at_300_°C": "the same in every method", "log10_of_the_ceiling_on_the_forward_rate_per_s": {"100 °C": {"ωB97M-V": -52.8, "PBE0-D3(BJ)": -51.6, "r²SCAN-D4": -52.3, "ωB97M(2)": -52.5, "CCSD(T)": -52.2}, "200 °C": {"ωB97M-V": -40.2, "PBE0-D3(BJ)": -39.3, "r²SCAN-D4": -39.8, "ωB97M(2)": -40.0, "CCSD(T)": -39.7}, "300 °C": {"ωB97M-V": -32.0, "PBE0-D3(BJ)": -31.2, "r²SCAN-D4": -31.7, "ωB97M(2)": -31.8, "CCSD(T)": -31.6}, "400 °C": {"ωB97M-V": -26.3, "PBE0-D3(BJ)": -25.6, "r²SCAN-D4": -26.0, "ωB97M(2)": -26.1, "CCSD(T)": -25.9}}, "spread_across_methods_in_powers_of_ten": {"100 °C": 1.2, "200 °C": 1.0, "300 °C": 0.8, "400 °C": 0.7}, "°C_at_which_the_ceiling_on_the_forward_rate_reaches_0.01_per_s": {"ωB97M-V": "over 800", "PBE0-D3(BJ)": "over 800", "r²SCAN-D4": "over 800", "ωB97M(2)": "over 800", "CCSD(T)": "over 800"}, "°C_at_which_HCl → Cl + H_alone_would_split_1%_of_10_Pa_of_its_reactant_at_equilibrium": {"ωB97M-V": "over 800", "PBE0-D3(BJ)": "over 800", "r²SCAN-D4": "over 800", "ωB97M(2)": "over 800", "CCSD(T)": "over 800"}}, "species": [{"species": "HCl", "spin_in_ωB97M-V": "singlet", "in_PBE0-D3(BJ)": {"bond_lengths_Å": {"Cl–H": [1.28]}, "dipole_moment_D": 1.11, "highest_filled_level_eV": -9.49, "orbital_gap_eV": 9.04, "zero_point_energy_kJ_per_mol": 17.9, "entropy_at_298_K_J_per_mol_K": 187, "atoms_Å": "Cl 0.000 0.000 0.000; H -1.251 0.157 -0.211"}}, {"species": "Cl", "spin_in_ωB97M-V": "doublet"}, {"species": "H", "spin_in_ωB97M-V": "doublet"}], "relaxed_again_in_plane_waves": {"method": "From the same search, relaxed in rev-vdW-DF2 with the spin held, and with vibrations by finite differences. Its entropy is harmonic, at 1 bar, with softer modes raised to 50 cm⁻¹.", "species": [{"species": "HCl", "in_rev-vdW-DF2": {"spin": "singlet", "entropy_at_298_K_J_per_mol_K": 187, "wavenumbers_cm⁻¹_(imaginary_as_negative)": "2862"}}]}, "run_times": ["search over shapes, conformers and spins, with the learned potential OrbMol-v2 (2 atoms): 6 s on 4 vCPUs (Intel Xeon).", "rev-vdW-DF2 relaxations and vibrations in plane waves, in the DFT code (2 atoms): 69 s on 8 vCPUs (AMD EPYC).", "single points in four functionals in plane waves, in the DFT code, 4 runs (1 to 2 atoms): 42 to 276 s each on 8 vCPUs (AMD EPYC).", "PBE0-D3(BJ) relaxations and vibrations, in the DFT code, 3 runs (1 to 2 atoms): 3 to 5 s each on 4 vCPUs (AMD EPYC).", "single points in four functionals, with PBE0's charges and bond orders, in the DFT code, 3 runs (1 to 2 atoms): 4 to 8 s each on 4 vCPUs (AMD EPYC).", "survey of the ways to fall apart, with the learned potential OrbMol-v2 (2 atoms): 29 s on 4 vCPUs (Intel Xeon).", "CCSD(T) in a triple-zeta basis, and MP2 in a quadruple-zeta one, in the DFT code, 3 runs (1 to 2 atoms): 2 to 3 s each on 4 vCPUs (AMD EPYC)."]}